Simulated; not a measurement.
{"formula": "Ba3(UO2)2(As2O7)(AsO4)2", "space_group": "C2/c", "property": "spin–orbit splittings at the band edges", "method": {"name": "r²SCAN with spin–orbit coupling", "program": "dft", "known_error": "In our tests on 11 semiconductors with no atom heavier than tellurium, r²SCAN's split-off energies were typically 5% under the measured ones (in Carrier and Wei, arXiv:cond-mat/0403409), while its gaps are usually too narrow, and its spin splittings have had only one test against measurement (Sakano et al., arXiv:1205.3005)."}, "notes": ["The bands, and so the gap, were made self-consistent with spin–orbit coupling, with no atom moved.", "The crystal has an inversion, which with time reversal keeps every level twofold, so no band's spins are split.", "The remaining notes are on the crystal's structure and ground state.", "Where empty 5f levels set the gap, that in r²SCAN can be far narrower than a hybrid functional's, and we haven't tested it against measurement.", "With spin–orbit coupling a gap in r²SCAN is usually too narrow, so it needn't be nearer the real one than the gap without."], "caution": "The crystal's structure or ground state is in some doubt; see the notes after the results.", "values": {"r²SCAN_gap_without_the_coupling_eV": 2.75, "r²SCAN_gap_with_the_coupling_eV": 2.47, "valence_top_at": "Γ", "conduction_bottom_at": "Γ", "valence_spin_splitting_meV": 0, "valence_spin_splitting_coefficient_α_eV_Å": 0, "conduction_spin_splitting_meV": 0, "conduction_spin_splitting_coefficient_α_eV_Å": 0}, "structure": {"cell": {"a": 19.189, "b": 9.636, "c": 9.636, "beta": 95.25}, "sites": [["Ba", "4e", 0, 0.1186, 0.25], ["Ba", "8f", 0.1321, 0.4586, 0.6053], ["U", "8f", 0.182, 0.0331, 0.0754], ["As", "8f", 0.0408, 0.2498, 0.9059], ["As", "8f", 0.1894, 0.2503, 0.3244], ["O", "4e", 0, 0.8222, 0.25], ["O", "8f", 0.0183, 0.3069, 0.4915], ["O", "8f", 0.0731, 0.0966, 0.9712], ["O", "8f", 0.0954, 0.3728, 0.8635], ["O", "8f", 0.1257, 0.2572, 0.1912], ["O", "8f", 0.1331, 0.0395, 0.7074], ["O", "8f", 0.1595, 0.1788, 0.4679], ["O", "8f", 0.212, 0.4141, 0.3696], ["O", "8f", 0.2321, 0.105, 0.9454], ["O", "8f", 0.2484, 0.3478, 0.7382]], "relaxed_in": "r²SCAN", "starting_structure": "a measured one from the Crystallography Open Database"}, "ground_state": {"method": "r²SCAN", "program": "dft", "energy_above_hull_meV_per_atom": 0, "magnetic_order": "none"}, "notes_on_the_results": {"notes": ["Without the coupling, neither edge is a threefold level that lies clear of the other bands, so no split-off energy is given.", "The remaining notes are on the crystal's structure and ground state.", "The ground state's band edges weren't searched for again with spin–orbit coupling, so its gap with that may be too wide."]}, "run_times": {"this_property": ["r²SCAN+SOC single point with band energies (56 atoms, 15 k-points, with a search for the band edges over many further k-points): 3.4 min on 16 vCPUs (Intel Xeon)."]}}